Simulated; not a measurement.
{"formula": "ZrICl2", "space_group": "Cmcm", "property": "relaxed structure and formation energy", "method": {"name": "r²SCAN+rVV10", "program": "dft", "known_error": "On crystals of molecules or chains in our tests, it missed measured formation enthalpies by 0.07 eV per atom and volumes by 3% on average. Its competing phases and elements may have used any of our builds. Put on one zero, their energies agreed within 0.13 meV per atom in nine of ten, but about one magnetic run in fifty ended in another state."}, "notes": ["A learned potential took the relaxation's first steps, and DFT finished it. No distortion of lower symmetry was looked for, except any that an order of spins or orbitals brings, so the crystal may be unstable against one.", "The hull is built from a list of measured and predicted phases of these elements, in the same method. Most of those were relaxed by a learned potential and then loosely by DFT, which in a few left the potential's cell as it was.", "In our tests the cohesive energies of 22 transition metals missed by 0.4 eV per atom on average, and a compound carries its elements' errors in proportion.", "The formation energy is relative to ω-Zr (lower in r²SCAN+rVV10 than its usual form), solid I₂ and Cl₂ molecules.", "r²SCAN+rVV10 can choose the wrong magnetic order, or give one to a crystal that really has none."], "caution": "Some of these results are doubtful; see the notes after them.", "structure": {"cell": {"a": 11.275, "b": 7.212, "c": 6.193}, "sites": [["Zr", "4a", 0, 0, 0], ["I", "4c", 0, 0.3399, 0.25], ["Cl", "8g", 0.1575, 0.864, 0.25]], "relaxed_in": "r²SCAN+rVV10", "before_relaxation": {"source": "a calculated one from the Open Quantum Materials Database", "space_group": "Cmcm", "cell": {"a": 11.655, "b": 7.342, "c": 6.23}, "sites": [["Zr", "4a", 0, 0, 0], ["I", "4c", 0, 0.3357, 0.25], ["Cl", "8g", 0.1522, 0.862, 0.25]]}}, "values": {"formation_energy_eV_per_atom": -1.762, "energy_above_hull_meV_per_atom": 19, "cohesive_energy_eV_per_atom": 4.28, "band_gap_eV": 0.17, "gap_is_direct": false, "least_direct_gap_eV": 0.47, "density_g_per_cm3": 3.81, "volume_Å3_per_atom": 31.47, "magnetic_order": "antiferromagnetic", "kind_of_order_is_decided_in_this_method": true, "net_moment_μB_per_formula_unit": 0.0, "dimensions_of_bonding": 1, "is_polar": false, "nearest_neighbours_Å": {"Zr–Cl": 2.55, "Zr–I": 2.9}, "neighbours": {"Zr": "4 Cl at 2.55 Å, 2 I at 2.90 Å and 2 Zr at 3.10 Å [ZrCl₄I₂ octahedron]", "I": "2 Zr at 2.90 Å (65° apart)", "Cl": "2 Zr at 2.55 Å (75° apart)"}, "lowest_mixture_of_other_formulas": [{"formula": "ZrCl4", "space_group": "P2/c", "share_of_atoms": 0.417, "formation_energy_eV_per_atom": -2.161, "structure_is_from": "the Materials Project"}, {"formula": "ZrI3", "space_group": "Pmmn", "share_of_atoms": 0.333, "formation_energy_eV_per_atom": -1.113, "structure_is_from": "the Materials Project"}, {"formula": "ZrCl2", "space_group": "R3m", "share_of_atoms": 0.25, "formation_energy_eV_per_atom": -2.04, "structure_is_from": "the Materials Project"}], "energy_above_that_mixture_meV_per_atom": 19}, "notes_on_the_results": {"notes": ["Through its 2 I and 4 Cl, Zr shares faces with 2 Zr.", "The strongest bonds, judged by their lengths, form chains, and the shortest contact between those is I–I at 3.86 Å.", "Another structure of this formula, one from OQMD in space group Amm2, lies 3 meV per atom above the crystal, which counts as a tie, and its volume is about 3% larger.", "Its gap is called direct or indirect in the zone of the magnetic cell, which is twice as large as the crystal's primitive cell and folds its bands. The calculation leaves out spin–orbit coupling, which may narrow or close its gap. In our tests on 207 iodides, it took 0.2 eV off the gap in the median, and up to 0.5.", "Its bands and formation energy have no values with spin–orbit coupling, since the further runs for that didn't find the crystal's gap again, even without the coupling. In r²SCAN+rVV10 their gaps are 0.26 eV with it and 0.26 eV without it, on their own k-mesh.", "In r²SCAN+rVV10, a gap as narrow as this crystal's is often half the real one, or less."]}, "run_times": {"relaxation_and_ground_state": ["The learned potential PET-MAD, first guess at the structure, which DFT may not use (8 atoms): 15 s on 4 vCPUs (AMD EPYC).", "r²SCAN+rVV10 single point, 8 runs (8 atoms): from 7 s (72 k-points, light settings) to 11 s (96 k-points, spin-polarised, light settings) on 4 vCPUs (AMD EPYC), summing to 67 s.", "r²SCAN+rVV10 single point, 7 runs (16 atoms, spin-polarised, light settings): from 5 s (48 k-points) to 12 s (36 k-points) on 16 vCPUs, summing to 57 s.", "r²SCAN+rVV10 relaxation, 5 runs (spin-polarised): from 14 s (8 atoms, 150 k-points, 7 steps) to 40 s (8 atoms, 360 k-points, 5 steps) on 16 vCPUs, summing to 2.0 min.", "r²SCAN+rVV10 single point with band energies, 7 runs (16 atoms, spin-polarised): from 6 s (24 k-points, bands at 14 k-points) to 73 s (192 k-points, bands at 30 k-points) on 16 vCPUs, summing to 4.5 min.", "r²SCAN+rVV10+SOC single point with band energies (16 atoms, 24 k-points, bands at 14 k-points): 20 s on 16 vCPUs (AMD EPYC).", "Together these used 2.2 vCPU-hours."]}}